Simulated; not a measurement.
{"material": "amorphous Ga₀.₅Mg₀.₅O₀.₉₁N₀.₂₃ on 4H-SiC", "family": "amorphous insulators on GaN and silicon carbide", "design": {"channel": "4H-SiC", "host": "Ga", "guest": "Mg", "share": 0.5, "nitrogen": 0.2}, "what": "band alignment of amorphous Ga₀.₅Mg₀.₅O₀.₉₁N₀.₂₃ on 4H-SiC(0001)", "method": "The line-up is the mean of 10 stacks in r²SCAN, and the insulator's edges are the median of 6 vibrating cells in dielectric-dependent PBE0. All were quenched with the learned potential PET-MAD. The channel's edges are HSE06's, with spin–orbit coupling. The code is our DFT code, but for the channel's lattice and spin–orbit shift and the permittivity, which are VASP's. The interfaces are abrupt, with no interlayer. A stack has a gap if r²SCAN gives it over 0.3 eV at its one k-point. The others are averaged in, and the barriers are unsound if they are the majority. The optical permittivity is from r²SCAN in VASP.", "check_against_measurements": {"summary": "Barriers for holes were compared with 18 photoemission values from three groups, mostly of simple oxides on GaN. A change of insulator within one group's values was 0.63 eV off, against 1.03 eV for predicting no change, but among the metal oxides alone it was hardly better than predicting no change. Barriers for electrons failed the same check (1.6 eV off, no better than no change), and oxynitrides, the interface's own dipole and the other properties are unchecked.", "properties": {"barrier for holes": {"bar": "missed, with an error in a change of 0.63 eV, where 0.5 was allowed and predicting no change gives 1.03", "least_change_taken_as_resolved": "0.65 eV"}}, "failed": {"barrier for electrons": "an error in a change of 1.63 eV, against a bar of 0.50 and 1.60 for predicting no change"}}, "known_limit": "Against 12 measured cases on GaN and SiC, ten of this method's conduction edges were within about 0.8 eV, as often high as low. MgO's was about 3 eV too low, and that of an oxide of Al and Ti 1.5 eV too high. So a change in the barrier for electrons between insulators was no better than predicting none.", "caveats": ["By our own rule, a cell is partly crystallised if its cations' strongest Bragg peak is over half a perfect crystal's. Glassy ones have 0.15 to 0.4 of it, and some lie between.", "The hybrid's gaps of these glasses can miss those of real films by about 2 eV either way. Silica's is 9.9 eV against a measured 8.9 (Afanas'ev and Stesmans, 2000), and MgO's barriers on GaN are 2.3 eV for holes and 0.1 for electrons, against a measured 1.2 and 2.8 (Supardan and colleagues, 2019)."], "why_null": "On GaN, this method put the conduction edge about 3 eV too low for MgO, and 1.5 eV too high for an oxide of Al and Ti, so it gives no barrier for electrons for insulators like those.", "percent_of_stacks_with_a_gap": 100.0, "channel_gap_ev": 3.137, "values": {"electron_barrier_ev": null, "hole_barrier_ev": 1.488, "insulator_gap_ev": 3.802, "density_g_cm3": 4.119, "optical_permittivity": 3.575}, "standard_errors_of_sampling": {"electron_barrier_ev": null, "hole_barrier_ev": 0.116, "insulator_gap_ev": 0.056, "density_g_cm3": 0.036, "optical_permittivity": 0.021}, "partly_crystallised_but_counted_with_the_rest": {"stacks": "0 of 10", "cells_of_the_glass": "1 of 6"}, "definitions": "The barrier for holes is the channel's valence edge less the insulator's, and that for electrons is the insulator's conduction edge less the channel's. By our own rule, the glass's valence edge passes over one filled level for every 20 anions, which in oxides usually puts it 0.2 to 0.7 eV under the highest, and with nitrogen can put it further. Its conduction edge passes over up to as many empty levels that are spread over fewer than ten atoms.", "run_times": ["r²SCAN and HSE06 on the channel's crystal in our DFT code (8 atoms): 8 s on 16 vCPUs (Intel Xeon).", "melt, quench and vibrations of the glass with PET-MAD, 6 runs (128 atoms): 1,529 to 3,275 s each on 4 vCPUs (AMD EPYC, Intel Xeon).", "r²SCAN relaxation of the glass in our DFT code, 6 runs (128 atoms): 129 to 700 s each on 16 vCPUs (AMD EPYC, Intel Xeon).", "levels of the glass in our DFT code, once with HSE06 and twice with dielectric-dependent PBE0, 6 runs (128 atoms): 369 to 1,504 s each on 16 vCPUs (AMD EPYC, Intel Xeon).", "melt and quench of the insulator on the channel with PET-MAD, 10 runs (303 atoms): 773 to 2,758 s each on 16 vCPUs (AMD EPYC, Intel Xeon).", "r²SCAN relaxation of the stack in our DFT code, 10 runs (399 atoms): 201 to 541 s each on 16 vCPUs (AMD EPYC, Intel Xeon)."]}